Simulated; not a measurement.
{"formula": "RbF", "space_group": "Fm-3m", "property": "the elastic constants, and the bulk, shear and Young's moduli", "method": {"name": "small strains, starting from the crystal as relaxed in r²SCAN+D4", "program": "our DFT code", "run_in": "r²SCAN+D4", "as_run": ["Our DFT code strained the relaxed crystal, in r²SCAN+D4."], "in_general": "The cell is strained slightly along each independent direction, its atoms are relaxed, and the elastic constants are read from the stresses, in the ground state's own method and magnetic order. The moduli are Hill's means for a dense polycrystal at 0 K. They say how a perfect crystal gives at first, and nothing of when it yields or breaks. Our DFT code, VASP or ABINIT gives the forces and stresses, and our own scripts fit the constants to them. Outside our DFT code they also relax the atoms, and they correct VASP's stress for its cutoff."}, "notes": ["Our DFT code strained the relaxed crystal, in r²SCAN+D4."], "values": {"bulk_modulus_in_GPa": 31, "shear_modulus_in_GPa": 14, "Young's_modulus_in_GPa": 37}, "structure": {"cell": {"a": 5.623}, "sites": [["Rb", "4a", 0, 0, 0], ["F", "4b", 0.5, 0.5, 0.5]], "relaxed_in": "r²SCAN+D4", "starting_structure": "a measured one from the Crystallography Open Database"}, "notes_on_the_results": {"notes": ["Elastic constants in GPa (atoms relaxed under strains of about 1%): C₁₁ = 66.9, C₁₂ = 13.0, C₄₄ = 9.1.", "A polycrystal, by Hill's mean: bulk modulus 31.0 GPa, shear modulus 14.3 GPa, Young's modulus 37.2 GPa, Poisson's ratio 0.30.", "A scan of these strained cells with the program dftd4 found no sharp step in D4."]}, "run_times": {"this_calculation": ["Our DFT code, r²SCAN+D4 relaxation in a fixed cell for the elastic constants, 3 runs (2 atoms, 432 k-points, 1 step): 1 to 3 s each on 4 vCPUs, summing to 7 s.", "dftd4, D4 dispersion coefficients under strain (2 atoms): 1 s on 4 vCPUs (AMD EPYC).", "Together these used 32 vCPU-seconds."]}}